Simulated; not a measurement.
{"material": "amorphous Si₀.₇Zr₀.₃O₂ on monolayer MoS₂", "family": "amorphous insulators on monolayer channels", "design": {"channel": "MoS2", "host": "Si", "guest": "Zr", "share": 0.3, "nitrogen": 0}, "what": "one periodic stack of amorphous Si₀.₇Zr₀.₃O₂ and monolayer MoS₂, with two interfaces", "formula": "Mo12Zr12H8O84S24Si28", "method": "A stack is periodic, with one perfect trigonal prismatic sheet of 12 formula units between the two faces of a film of the insulator. The film was melted and quenched alone by the learned potential PET-MAD, with every mass set to 25 u, and four hydrogens on each face, which extra anions balance (two H₂O in an oxide). Restraints kept it within 21 Å, the anions apart, and each hydrogen on an anion near its face. That potential, with D3's dispersion, laid the sheet on the film and set the stack's height. Then r²SCAN+rVV10 relaxed its atoms for up to about eight steps at Γ, and r²SCAN at one other k-point lined up the sheet and the film's middle by the potentials at their atoms. The insulator's edges are medians over 6 cells of the glass alone, which PET-MAD quenched and r²SCAN relaxed. They are from PBE0 with 1/ε∞ of exact exchange, in one snapshot of PET-MAD's zero-point and 300 K vibrations. The sheet is cut from the 2H crystal, as r²SCAN+rVV10 relaxes that. Its edges are the free sheet's in HSE06, each moved as spin–orbit coupling moves r²SCAN's. The code is our DFT code, but for the crystal, the spin–orbit shifts and the glass's ε∞, which are VASP's.", "check_against_measurements": {"summary": "This method failed its check, against 20 barriers for holes by photoemission on MoS₂ and WS₂ of one or more layers. A change of insulator was 1.31 eV off (root mean square), where 0.5 was allowed and predicting no change gives 1.28. The values were 1.0 eV off, and the worst, one each of TiO₂ and ZnO, 2.5 eV. Three changes of channel on silica were 0.95 eV off, against 0.57. Six conduction edges by internal photoemission were from 0.4 eV too low to 1.4 eV too high. These figures are from before hydrogen was tethered to the anions in the melt. The channel's gap, which the barrier for electrons subtracts, is unchecked, as are the density, the permittivity and the bonds.", "properties": {}}, "caveats": ["The barriers rest on the dipoles of the film's faces, which the potential and the assumed amount of hydrogen set, and the standard errors leave that out. The potential feels no long-range field, and nothing keeps a film unpolarised. So a stack's barriers are for the film's middle, between faces whose own can differ by 2 eV. An insulator that is grown on a sheet may meet it quite differently, and its screening of the sheet's gap isn't included.", "A stack has a gap if r²SCAN gives it over 0.3 eV at its one k-point. The others are averaged in, and the mean is unsound if they are the majority.", "By our own rule, a cell is partly crystallised if its cations' strongest Bragg peak is over half a perfect crystal's. Glassy ones have 0.15 to 0.4 of it, and some lie between.", "The hybrid's gaps of these glasses can miss those of real films by about 2 eV either way. Silica's is 9.9 eV against a measured 8.9 (Afanas'ev and Stesmans, 2000).", "The quick quench leaves defects in some films, such as molecules of water, or silicon with under four anions."], "against_photoemission": "This very pair wasn't compared. In the check's SiO₂ on monolayer MoS₂, the insulator's conduction edge over the channel's valence edge is 1.41 eV above one group's measured value. In the check's SiO₂ on multilayer MoS₂, the insulator's conduction edge over the channel's valence edge is 0.97 eV above one group's measured value. This design may miss by another amount.", "this_stack": {"electron_barrier_ev": 2.316, "hole_barrier_ev": 3.79, "r2scan_gap_at_one_k_point_ev": 2.126}, "mean_of_all_stacks": {"electron_barrier_ev": 2.705, "hole_barrier_ev": 3.397, "percent_with_a_gap": 100.0}, "partly_crystallised": false, "strongest_bragg_peak_of_the_cations": 0.174, "closest_pair_across_without_hydrogen": {"atoms": "S–O", "angstrom": 2.95}, "hydrogens_on_no_anion": 0, "oxygens_with_two_or_more_hydrogens": 0, "silicons_with_under_four_anions": 0, "quench_ps": 13.8, "structure_from_learned_potential": {"lattice_angstrom": [[11.0, 0.0, 0.0], [-5.5, 9.526, 0.0], [0.0, 0.0, 27.117]], "sites_fractional": [["Mo", 0.1727, 0.6583, 0.0575], ["S", 0.8396, 0.3246, 0.0003], ["S", 0.8391, 0.326, 0.1148], ["Mo", 0.3378, 0.9903, 0.0578], ["S", 0.0059, 0.6588, 0.0002], ["S", 0.0051, 0.658, 0.1147], ["Mo", 0.1717, 0.1582, 0.058], ["S", 0.8387, 0.8251, 0.0002], ["S", 0.8382, 0.825, 0.1148], ["Mo", 0.3384, 0.4912, 0.0574], ["S", 0.0057, 0.1583, 0.0005], ["S", 0.0049, 0.1582, 0.1152], ["Mo", 0.5044, 0.8239, 0.0571], ["S", 0.172, 0.4913, 0.0002], ["S", 0.1729, 0.4923, 0.1149], ["Mo", 0.5046, 0.3253, 0.0572], ["S", 0.172, 0.9924, 0.0006], ["S", 0.1717, 0.9919, 0.1152], ["Mo", 0.6711, 0.6581, 0.0574], ["S", 0.3373, 0.3241, 0.0004], ["S", 0.3386, 0.3254, 0.1149], ["Mo", 0.8384, 0.9915, 0.0576], ["S", 0.5045, 0.6574, 0.9999], ["S", 0.5045, 0.6582, 0.1146], ["Mo", 0.6733, 0.1576, 0.0576], ["S", 0.3386, 0.8251, 0.0001], ["S", 0.3391, 0.8244, 0.1149], ["Mo", 0.8387, 0.4914, 0.0572], ["S", 0.5059, 0.1567, 0.0011], ["S", 0.5066, 0.1598, 0.1139], ["Mo", 0.0055, 0.8253, 0.0577], ["S", 0.6717, 0.4914, 0.0], ["S", 0.6717, 0.4918, 0.1146], ["Mo", 0.0059, 0.3249, 0.0578], ["S", 0.6719, 0.9912, 0.0001], ["S", 0.6703, 0.9895, 0.1146], ["O", 0.9791, 0.1149, 0.2473], ["O", 0.8196, 0.3367, 0.7636], ["O", 0.4607, 0.6101, 0.5464], ["O", 0.7121, 0.579, 0.4995], ["Zr", 0.3077, 0.8384, 0.3666], ["Si", 0.8231, 0.0907, 0.2597], ["O", 0.8457, 0.8705, 0.6505], ["O", 0.3926, 0.7811, 0.431], ["Si", 0.6802, 0.0412, 0.572], ["O", 0.1951, 0.3576, 0.3927], ["Si", 0.0931, 0.5113, 0.4941], ["O", 0.5425, 0.2929, 0.5472], ["Si", 0.0977, 0.2395, 0.7153], ["Si", 0.3606, 0.0579, 0.7177], ["Zr", 0.5888, 0.9339, 0.4398], ["O", 0.9525, 0.477, 0.3595], ["Zr", 0.2342, 0.9782, 0.8246], ["O", 0.2279, 0.3519, 0.8652], ["Si", 0.1232, 0.347, 0.8213], ["O", 0.823, 0.1677, 0.4306], ["O", 0.6755, 0.6872, 0.2247], ["O", 0.6641, 0.9113, 0.7233], ["Zr", 0.1901, 0.177, 0.3849], ["O", 0.5837, 0.2806, 0.8186], ["O", 0.6898, 0.7087, 0.322], ["Zr", 0.3104, 0.5629, 0.4045], ["O", 0.8834, 0.5793, 0.4355], ["O", 0.1598, 0.2947, 0.7693], ["O", 0.9714, 0.7295, 0.6863], ["O", 0.0988, 0.6325, 0.5288], ["Si", 0.6208, 0.3579, 0.8743], ["O", 0.2023, 0.3174, 0.67], ["O", 0.3807, 0.7404, 0.7955], ["Si", 0.8795, 0.1882, 0.4888], ["O", 0.5886, 0.1032, 0.5948], ["O", 0.4985, 0.2368, 0.4553], ["O", 0.2861, 0.6569, 0.3473], ["Si", 0.0468, 0.6945, 0.5742], ["O", 0.1077, 0.1077, 0.6007], ["O", 0.3762, 0.2887, 0.6165], ["O", 0.7963, 0.6044, 0.7836], ["Si", 0.8538, 0.3206, 0.708], ["O", 0.1269, 0.0671, 0.4432], ["O", 0.9204, 0.8576, 0.2679], ["Zr", 0.8172, 0.0174, 0.6762], ["O", 0.657, 0.032, 0.8241], ["O", 0.3135, 0.9327, 0.3044], ["O", 0.9601, 0.2575, 0.7063], ["O", 0.6561, 0.8775, 0.383], ["O", 0.4174, 0.0444, 0.2205], ["O", 0.2894, 0.956, 0.8931], ["O", 0.3504, 0.9779, 0.7685], ["O", 0.6518, 0.2789, 0.3744], ["O", 0.1049, 0.6549, 0.6234], ["Si", 0.656, 0.5815, 0.8113], ["Si", 0.5906, 0.1559, 0.6499], ["Zr", 0.5841, 0.8514, 0.7891], ["O", 0.2776, 0.6747, 0.8867], ["O", 0.7198, 0.0981, 0.514], ["O", 0.8246, 0.1721, 0.31], ["Zr", 0.9955, 0.7182, 0.7665], ["Zr", 0.0455, 0.9299, 0.6483], ["Si", 0.4979, 0.1875, 0.399], ["O", 0.3747, 0.1921, 0.3695], ["Si", 0.0254, 0.6152, 0.6762], ["O", 0.3796, 0.3692, 0.4989], ["O", 0.0993, 0.6295, 0.7282], ["O", 0.186, 0.0468, 0.2518], ["Si", 0.0403, 0.0235, 0.2748], ["Si", 0.4233, 0.2458, 0.5051], ["O", 0.9546, 0.8123, 0.4887], ["O", 0.4417, 0.2267, 0.731], ["O", 0.4774, 0.0279, 0.4013], ["O", 0.744, 0.3268, 0.8887], ["O", 0.6068, 0.3082, 0.6443], ["O", 0.7731, 0.7313, 0.414], ["O", 0.1465, 0.5025, 0.8141], ["O", 0.7705, 0.1489, 0.2144], ["O", 0.9676, 0.1167, 0.5054], ["O", 0.4574, 0.0361, 0.678], ["O", 0.6472, 0.7221, 0.8138], ["Zr", 0.7746, 0.2339, 0.828], ["O", 0.0595, 0.0664, 0.332], ["Si", 0.239, 0.6667, 0.8278], ["O", 0.0173, 0.072, 0.7039], ["O", 0.2851, 0.1041, 0.5209], ["O", 0.0489, 0.9036, 0.792], ["O", 0.5024, 0.6002, 0.3938], ["Si", 0.4577, 0.2884, 0.7861], ["Si", 0.599, 0.7624, 0.5404], ["O", 0.6185, 0.5187, 0.596], ["Si", 0.8312, 0.6813, 0.4594], ["Si", 0.2218, 0.2683, 0.6154], ["O", 0.225, 0.3785, 0.5743], ["O", 0.8986, 0.4516, 0.672], ["Si", 0.3306, 0.463, 0.5297], ["Si", 0.7407, 0.6181, 0.5581], ["O", 0.8768, 0.6097, 0.5748], ["Zr", 0.8249, 0.2749, 0.3677], ["O", 0.213, 0.0038, 0.6913], ["O", 0.7199, 0.9219, 0.2665], ["O", 0.1056, 0.5579, 0.4361], ["O", 0.24, 0.5049, 0.4919], ["Si", 0.0092, 0.6, 0.4003], ["Zr", 0.076, 0.0102, 0.5137], ["Si", 0.7501, 0.7922, 0.2708], ["O", 0.6249, 0.8147, 0.484], ["O", 0.4805, 0.2786, 0.9086], ["O", 0.9596, 0.2469, 0.8351], ["Si", 0.2697, 0.9578, 0.2503], ["O", 0.5732, 0.8734, 0.5705], ["O", 0.6595, 0.5196, 0.8665], ["O", 0.1435, 0.7417, 0.8206], ["O", 0.8122, 0.0818, 0.6061], ["O", 0.107, 0.7593, 0.3832], ["O", 0.1671, 0.8101, 0.2218], ["O", 0.9589, 0.3563, 0.5022], ["O", 0.7241, 0.1796, 0.6827], ["Si", 0.5364, 0.3517, 0.6012], ["O", 0.0892, 0.8593, 0.5784], ["Si", 0.6548, 0.7278, 0.3784], ["O", 0.513, 0.4555, 0.7847], ["O", 0.3178, 0.1871, 0.817], ["O", 0.7385, 0.7647, 0.5611], ["H", 0.4115, 0.0702, 0.1869], ["H", 0.6733, 0.1248, 0.2157], ["H", 0.6428, 0.5885, 0.2292], ["H", 0.0684, 0.7728, 0.2276], ["H", 0.2463, 0.4243, 0.889], ["H", 0.3587, 0.0377, 0.9106], ["H", 0.2905, 0.7594, 0.9024], ["H", 0.4039, 0.2909, 0.8971]]}, "structure_after_r2scan": {"lattice_angstrom": [[11.0, 0.0, 0.0], [-5.5, 9.526, 0.0], [0.0, 0.0, 27.117]], "sites_fractional": [["Mo", 0.1892, 0.6498, 0.0573], ["S", 0.8569, 0.3159, 0.9997], ["S", 0.8566, 0.3175, 0.1149], ["Mo", 0.3555, 0.9825, 0.0574], ["S", 0.0229, 0.6501, 0.9994], ["S", 0.022, 0.6492, 0.1147], ["Mo", 0.1889, 0.15, 0.0577], ["S", 0.8562, 0.8164, 0.9996], ["S", 0.856, 0.8162, 0.1149], ["Mo", 0.3558, 0.4837, 0.0576], ["S", 0.0228, 0.15, 0.9999], ["S", 0.022, 0.1495, 0.1152], ["Mo", 0.5226, 0.8164, 0.057], ["S", 0.1891, 0.4829, 0.9998], ["S", 0.1893, 0.4837, 0.1152], ["Mo", 0.5226, 0.3169, 0.057], ["S", 0.189, 0.984, 0.0001], ["S", 0.189, 0.9834, 0.115], ["Mo", 0.6893, 0.6498, 0.0571], ["S", 0.3546, 0.3169, 0.0004], ["S", 0.3564, 0.317, 0.1151], ["Mo", 0.8561, 0.9828, 0.0573], ["S", 0.5223, 0.6493, 0.9995], ["S", 0.523, 0.6504, 0.1148], ["Mo", 0.6908, 0.1495, 0.0575], ["S", 0.3556, 0.8166, 0.9997], ["S", 0.3563, 0.8162, 0.1149], ["Mo", 0.8559, 0.4829, 0.0569], ["S", 0.5237, 0.1488, 0.0004], ["S", 0.5236, 0.1506, 0.1142], ["Mo", 0.0225, 0.8164, 0.0573], ["S", 0.6891, 0.4829, 0.9994], ["S", 0.6894, 0.4832, 0.1146], ["Mo", 0.0229, 0.3166, 0.0576], ["S", 0.69, 0.9832, 0.9995], ["S", 0.689, 0.9816, 0.1147], ["O", 0.9714, 0.1162, 0.248], ["O", 0.8169, 0.34, 0.764], ["O", 0.4551, 0.6123, 0.5474], ["O", 0.7065, 0.582, 0.4992], ["Zr", 0.3032, 0.8417, 0.3655], ["Si", 0.8149, 0.09, 0.2608], ["O", 0.8385, 0.8734, 0.6507], ["O", 0.3856, 0.7818, 0.4305], ["Si", 0.6766, 0.0446, 0.573], ["O", 0.1878, 0.3601, 0.3929], ["Si", 0.0887, 0.5143, 0.4936], ["O", 0.5394, 0.2957, 0.5472], ["Si", 0.0931, 0.2406, 0.7148], ["Si", 0.3531, 0.0584, 0.7183], ["Zr", 0.5819, 0.9357, 0.4399], ["O", 0.9474, 0.4812, 0.359], ["Zr", 0.229, 0.9776, 0.8259], ["O", 0.2266, 0.3619, 0.8635], ["Si", 0.1186, 0.348, 0.8198], ["O", 0.8169, 0.1701, 0.4313], ["O", 0.6808, 0.685, 0.2252], ["O", 0.6585, 0.9132, 0.7244], ["Zr", 0.1842, 0.1792, 0.3847], ["O", 0.5806, 0.2816, 0.8186], ["O", 0.6842, 0.7095, 0.3225], ["Zr", 0.3053, 0.5665, 0.4039], ["O", 0.879, 0.5825, 0.4358], ["O", 0.1583, 0.296, 0.7682], ["O", 0.9643, 0.7304, 0.6845], ["O", 0.0947, 0.6368, 0.5277], ["Si", 0.6205, 0.3584, 0.8746], ["O", 0.1957, 0.3181, 0.6689], ["O", 0.3716, 0.739, 0.7954], ["Si", 0.8741, 0.1909, 0.4891], ["O", 0.5831, 0.1046, 0.5958], ["O", 0.4937, 0.2407, 0.4552], ["O", 0.282, 0.6599, 0.3465], ["Si", 0.0418, 0.697, 0.5736], ["O", 0.1016, 0.1084, 0.5997], ["O", 0.3702, 0.2905, 0.6151], ["O", 0.7901, 0.6076, 0.7834], ["Si", 0.85, 0.3232, 0.7083], ["O", 0.1242, 0.0726, 0.4438], ["O", 0.9157, 0.8592, 0.2677], ["Zr", 0.8109, 0.0201, 0.6773], ["O", 0.6497, 0.0316, 0.8245], ["O", 0.3087, 0.9393, 0.3046], ["O", 0.9551, 0.2584, 0.7064], ["O", 0.65, 0.8793, 0.3836], ["O", 0.4266, 0.0723, 0.2251], ["O", 0.2932, 0.9483, 0.8917], ["O", 0.3417, 0.9767, 0.7688], ["O", 0.6472, 0.2806, 0.3745], ["O", 0.1003, 0.6559, 0.6224], ["Si", 0.6497, 0.5816, 0.812], ["Si", 0.5844, 0.1581, 0.6508], ["Zr", 0.5756, 0.8504, 0.7899], ["O", 0.2627, 0.66, 0.8853], ["O", 0.7158, 0.102, 0.5153], ["O", 0.8192, 0.1709, 0.3119], ["Zr", 0.9898, 0.7202, 0.7662], ["Zr", 0.038, 0.9306, 0.6483], ["Si", 0.4929, 0.1902, 0.3991], ["O", 0.3695, 0.1951, 0.3695], ["Si", 0.0219, 0.6187, 0.6755], ["O", 0.3755, 0.3724, 0.4994], ["O", 0.0991, 0.638, 0.727], ["O", 0.1805, 0.0514, 0.2516], ["Si", 0.0339, 0.0249, 0.2746], ["Si", 0.4192, 0.2487, 0.5053], ["O", 0.9502, 0.8155, 0.4889], ["O", 0.4332, 0.2267, 0.7319], ["O", 0.4705, 0.0299, 0.402], ["O", 0.7471, 0.3308, 0.8875], ["O", 0.5999, 0.3101, 0.6449], ["O", 0.7686, 0.7358, 0.4146], ["O", 0.133, 0.4996, 0.8104], ["O", 0.759, 0.1479, 0.2168], ["O", 0.9626, 0.1195, 0.5054], ["O", 0.4517, 0.038, 0.6789], ["O", 0.6397, 0.7222, 0.8151], ["Zr", 0.773, 0.2338, 0.8281], ["O", 0.0538, 0.0665, 0.3321], ["Si", 0.2276, 0.6621, 0.8267], ["O", 0.0122, 0.0729, 0.7036], ["O", 0.2815, 0.1061, 0.5211], ["O", 0.0448, 0.905, 0.7915], ["O", 0.497, 0.6011, 0.3943], ["Si", 0.4525, 0.2884, 0.7874], ["Si", 0.5936, 0.7648, 0.5412], ["O", 0.614, 0.5211, 0.5961], ["Si", 0.8268, 0.6848, 0.4596], ["Si", 0.2152, 0.269, 0.6143], ["O", 0.2173, 0.3795, 0.5736], ["O", 0.8961, 0.4542, 0.6721], ["Si", 0.3255, 0.4659, 0.5297], ["Si", 0.7357, 0.6202, 0.5579], ["O", 0.8718, 0.6112, 0.5741], ["Zr", 0.8216, 0.2786, 0.3681], ["O", 0.207, 0.0047, 0.6908], ["O", 0.7138, 0.9215, 0.2687], ["O", 0.0999, 0.5589, 0.4356], ["O", 0.2361, 0.5085, 0.4916], ["Si", 0.004, 0.6029, 0.4002], ["Zr", 0.0719, 0.0137, 0.5139], ["Si", 0.7461, 0.7922, 0.2712], ["O", 0.6172, 0.8177, 0.4849], ["O", 0.4841, 0.2737, 0.9098], ["O", 0.9558, 0.2413, 0.8332], ["Si", 0.2734, 0.9721, 0.2499], ["O", 0.5705, 0.8765, 0.5721], ["O", 0.6551, 0.5189, 0.8668], ["O", 0.1343, 0.7395, 0.8205], ["O", 0.8093, 0.0868, 0.607], ["O", 0.1037, 0.7627, 0.3837], ["O", 0.1865, 0.8279, 0.2182], ["O", 0.9549, 0.3595, 0.5024], ["O", 0.7187, 0.1825, 0.6834], ["Si", 0.5315, 0.354, 0.6012], ["O", 0.0829, 0.8611, 0.5785], ["Si", 0.6493, 0.7297, 0.3787], ["O", 0.5069, 0.4554, 0.7856], ["O", 0.3137, 0.1862, 0.8187], ["O", 0.7339, 0.7671, 0.5612], ["H", 0.4303, 0.1003, 0.1911], ["H", 0.6623, 0.1257, 0.2185], ["H", 0.583, 0.6151, 0.2256], ["H", 0.0858, 0.783, 0.2188], ["H", 0.2442, 0.4363, 0.8865], ["H", 0.362, 0.0272, 0.9106], ["H", 0.2813, 0.7443, 0.9029], ["H", 0.407, 0.2894, 0.9025]]}, "definitions": "The barrier for holes is the channel's valence edge less the insulator's, and that for electrons is the insulator's conduction edge less the channel's. By our own rule, the glass's valence edge passes over one filled level for every 20 anions, which in oxides usually puts it 0.2 to 0.7 eV under the highest, and with nitrogen can put it further. Its conduction edge passes over up to as many empty levels that are spread over fewer than ten atoms.", "run_times": ["r²SCAN and HSE06 on the channel in our DFT code, 2 runs (3 to 12 atoms): 8 to 30 s each on 16 vCPUs (AMD EPYC, Intel Xeon).", "melt, quench and vibrations of the glass with PET-MAD, 6 runs (111 atoms): 1,100 to 2,789 s each on 4 vCPUs (AMD EPYC, Intel Xeon).", "r²SCAN relaxation of the glass in our DFT code, 6 runs (111 atoms): 137 to 367 s each on 16 vCPUs (AMD EPYC, Intel Xeon).", "levels of the glass in our DFT code, once with HSE06 and twice with dielectric-dependent PBE0, 6 runs (111 atoms): 236 to 490 s each on 16 vCPUs (AMD EPYC, Intel Xeon).", "melt and quench of the film with PET-MAD, 16 runs (132 atoms): 725 to 1,643 s each on 4 vCPUs (AMD EPYC, Intel Xeon).", "relaxation of the sheet on the film with PET-MAD and D3, 16 runs (168 atoms): 582 to 965 s each on 4 vCPUs (AMD EPYC).", "r²SCAN+rVV10 relaxation of the stack in our DFT code, 16 runs (168 atoms): 53 to 144 s each on 16 vCPUs (AMD EPYC, Intel Xeon)."]}